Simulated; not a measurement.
{"material": "Pt₃Zn on β-Ga₂O₃(100)", "family": "contacts to zinc oxide and gallium oxide", "design": {"semiconductor": "beta-Ga2O3", "face": "(100)", "contact": "Pt3Zn"}, "name": "Pt₃Zn on β-Ga₂O₃(100)", "semiconductor": "beta-Ga2O3", "semiconductor_face": "(100)", "contact": "Pt3Zn", "contact_structure": "relaxed from COD 1522607", "contact_space_group": "Pm-3m", "spin": "none, so any magnetic order is left out", "terminating_element": null, "segregated_element": null, "method": "Periodic cells of alternating semiconductor and contact, each with two interfaces and its own orientation of the contact, which takes the strain. The learned potential PET-MAD chose each cell's endings and arrangement. The DFT code then relaxed all but the semiconductor's middle in r²SCAN (PAW, 480 eV). A barrier joins r²SCAN's Fermi level to the bulk's HSE06 band edges through the electrostatic potential in that middle. It and the interface energy are means of the cell's two interfaces. The interface energy is against the bulk semiconductor and the strained contact, whose strain energy is the learned potential's, at the chemical potentials given, which are in the middle of any range that is left free, and against the pure element for any added atoms. That with no reservoir has each cell at the potentials that favour it least, of those that the two crystals allow. A relaxation has settled once its forces are under 0.12 eV/Å and the next step promises under 0.03 eV, or once they are under 0.35 eV/Å and two steps have gained under 0.03 eV.", "check_against_measurements": {"summary": "This method failed its comparison with measurements on such contacts. Against published electron barriers of 28 contacts on ZnO and β-Ga₂O₃, it was 0.57 eV off (root mean square), and 0.28 eV too low on average. The difference between two contacts was 0.75 eV off, which is worse than the 0.25 eV of predicting none, as it makes barriers vary with the metal far more than measured ones do. Compounds and interface energies are unchecked. That comparison came before the search was made to favour stoichiometric faces, and a rerun of most of its cases was still worse than predicting none. The calculated gaps of ZnO and β-Ga₂O₃ are only 2.50 and 4.19 eV, against a measured 3.35 (as quoted in Allen's thesis, University of Canterbury, 2008) and 4.88 (as quoted by Mock et al., Physical Review B 96, 245205, 2017), so hole barriers are probably too low. So these values are this method's, and aren't known to be a real contact's.", "properties": {}}, "notes": ["every interface is clean and at 0 K; the search lets the outer 3 to 4 Å of each crystal mix, which for a reactive metal can take up most or all of the contact, as that may be only 11 Å thick", "the search is short and can miss the lowest arrangement, and the barriers have no image lowering or band bending", "the k-mesh is shifted to leave out the zone's centre, so states at a band's very edge aren't sampled; a negative barrier means that the Fermi level lies in the band, and its size is rough", "in choosing the cells, any more or less O than a stoichiometric face has was priced at whichever end of the semiconductor's range of chemical potentials favours it least"], "caution": "Some of these results are doubtful; see the notes after them.", "electron_barrier_eV": 0.68, "hole_barrier_eV": 3.5, "hse06_band_gap_eV": 4.19, "interface_energy_J_per_m2": 1.68, "interface_energy_with_no_reservoir_J_per_m2": 2.13, "values_are": "means over the cells", "cells_without_a_result": 0, "barrier_standard_error_eV": 0.16, "barrier_standard_error_is": "from the 0.27 eV by which such a contact's cells usually scatter", "chemical_potentials_against_the_elements_eV": {"Ga": -2.61, "O": -1.74, "Pt": -0.24, "Zn": -0.73}, "cells": [{"contact_face": "(110)", "contact_strains_percent": [5.4, 4.0], "area_angstrom2": 70.6, "formula": "Ga64O96Pt46Zn20", "electron_barrier_eV": 0.54, "hole_barrier_eV": 3.64, "interface_energy_J_per_m2": 1.43, "k_mesh": [6, 2, 1], "largest_force_eV_per_angstrom": 0.102, "relaxation_settled": true, "thickest_mixed_layer_angstrom": 0.0, "contact_atoms": 66, "contact_atoms_over_3.6_angstrom_from_the_semiconductors": 46, "structure_from_the_learned_potential": {"lattice_angstrom": [[0.0, 5.808, 0.0], [-12.153, 0.0, 0.0], [3.544, -1.313, 38.897]], "species": ["Zn", "Zn", "Zn", "Pt", "Pt", "Pt", "Pt", "Pt", "Pt", "Pt", "Pt", "Pt", "Pt", "Pt", "Zn", "Zn", "Zn", "Zn", "O", "O", "Ga", "Ga", "O", "O", "O", "O", "O", "Ga", "Ga", "O", "Ga", "Ga", "Ga", "Ga", "O", "O", "O", "O", "O", "O", "O", "O", "Ga", "Ga", "Ga", "Ga", "Ga", "Ga", "Ga", "Ga", "O", "O", "O", "O", "O", "O", "O", "O", "O", "O", "O", "O", "O", "O", "O", "O", "Ga", "Ga", "Ga", "Ga", "Ga", "Ga", "Ga", "Ga", "O", "O", "O", "O", "O", "O", "O", "O", "Ga", "Ga", "Ga", "Ga", "Ga", "Ga", "Ga", "Ga", "O", "O", "O", "O", "O", "O", "O", "O", "O", "O", "O", "O", "O", "O", "O", "O", "Ga", "Ga", "Ga", "Ga", "Ga", "Ga", "Ga", "Ga", "O", "O", "O", "O", "O", "O", "O", "O", "Ga", "Ga", "Ga", "Ga", "Ga", "Ga", "Ga", "Ga", "O", "O", "O", "O", "O", "O", "O", "O", "O", "O", "O", "O", "O", "O", "O", "O", "Ga", "Ga", "Ga", "Ga", "Ga", "Ga", "Ga", "Ga", "O", "O", "O", "O", "O", "O", "O", "O", "Ga", "Ga", "Ga", "Ga", "Ga", "Ga", "O", "O", "O", "O", "O", "O", "Ga", "O", "O", "Ga", "Zn", "Zn", "Zn", "Zn", "Pt", "Pt", "Pt", "Pt", "Pt", "Pt", "Pt", "Pt", "Pt", "Pt", "Pt", "Zn", "Zn", "Zn", "Pt", "Pt", "Pt", "Pt", "Pt", "Pt", "Pt", "Pt", "Pt", "Zn", "Zn", "Zn", "Pt", "Pt", "Pt", "Pt", "Pt", "Pt", "Pt", "Pt", "Pt", "Zn", "Zn", "Zn", "Pt", "Pt", "Pt", "Pt", "Pt", "Pt"], "cartesian_positions_angstrom": [[-3.518, 4.226, -15.59], [-11.654, 4.229, -15.594], [-7.593, 4.234, -15.596], [-7.591, 1.395, -15.562], [-11.618, 1.369, -15.519], [-3.563, 1.365, -15.519], [-5.68, 5.681, -14.096], [-9.498, 5.674, -14.101], [-1.513, 5.747, -14.066], [-1.517, 2.735, -14.054], [-9.473, 2.804, -13.899], [-5.705, 2.809, -13.91], [-3.556, 4.258, -13.125], [-11.622, 4.253, -13.129], [-7.588, 4.328, -13.042], [-7.588, 1.273, -13.026], [-11.508, 1.215, -12.992], [-3.669, 1.222, -12.99], [-10.774, 1.581, -11.08], [-4.416, 1.582, -11.079], [-6.001, 2.898, -10.974], [-9.194, 2.897, -10.99], [-7.588, 1.557, -11.049], [-7.591, 4.209, -11.016], [-1.52, 1.705, -10.961], [-4.545, 4.227, -10.909], [-10.648, 4.227, -10.912], [-0.07, 3.013, -10.742], [-2.973, 3.012, -10.736], [-1.521, 4.293, -10.814], [-7.592, -0.016, -10.008], [-4.537, 0.042, -10.004], [-10.65, 0.041, -10.005], [-1.518, 0.13, -9.98], [-6.06, 2.862, -9.016], [-9.131, 2.862, -9.025], [-6.07, 0.064, -9.02], [-9.116, 0.064, -9.024], [-12.145, 0.091, -8.966], [-3.042, 0.091, -8.964], [-12.152, 2.899, -8.85], [-3.04, 2.9, -8.845], [-7.598, 2.896, -7.971], [-10.594, 2.921, -7.868], [-4.596, 2.921, -7.861], [-1.518, 2.938, -7.794], [-6.09, 5.743, -7.042], [-9.102, 5.744, -7.043], [-12.14, 5.746, -7.024], [-3.05, 5.746, -7.023], [-7.596, 4.513, -7.092], [-10.61, 4.536, -7.014], [-4.58, 4.538, -7.01], [-1.518, 4.557, -6.962], [-7.596, 1.344, -6.933], [-10.606, 1.341, -6.892], [-4.583, 1.34, -6.889], [-1.518, 1.337, -6.868], [-3.053, 0.153, -5.059], [0.017, 0.153, -5.059], [-9.094, 0.147, -5.072], [-6.097, 0.147, -5.072], [-3.038, 2.77, -4.931], [0.0, 2.77, -4.931], [-9.115, 2.77, -4.931], [-6.076, 2.77, -4.931], [-1.519, 1.561, -4.864], [-10.634, 1.561, -4.864], [-7.596, 1.561, -4.864], [-4.557, 1.561, -4.864], [-3.038, 4.38, -4.054], [0.0, 4.38, -4.054], [-9.115, 4.38, -4.054], [-6.076, 4.38, -4.054], [-1.519, 4.423, -3.02], [-10.634, 4.423, -3.02], [-7.596, 4.423, -3.02], [-4.557, 4.423, -3.02], [-1.519, 1.426, -2.931], [-10.634, 1.426, -2.931], [-7.596, 1.426, -2.931], [-4.557, 1.426, -2.931], [0.0, 1.469, -1.897], [-9.115, 1.469, -1.897], [-6.076, 1.469, -1.897], [-3.038, 1.469, -1.897], [-1.519, 4.288, -1.087], [-10.634, 4.288, -1.087], [-7.596, 4.288, -1.087], [-4.557, 4.288, -1.087], [0.0, 3.079, -1.02], [-9.115, 3.079, -1.02], [-6.076, 3.079, -1.02], [-3.038, 3.079, -1.02], [0.0, 5.69, -0.913], [-9.115, 5.69, -0.913], [-6.076, 5.69, -0.913], [-3.038, 5.69, -0.913], [-1.519, 4.504, 0.913], [-10.634, 4.504, 0.913], [-7.596, 4.504, 0.913], [-4.557, 4.504, 0.913], [-1.519, 1.308, 1.02], [-10.634, 1.308, 1.02], [-7.596, 1.308, 1.02], [-4.557, 1.308, 1.02], [0.0, 0.099, 1.087], [-9.115, 0.099, 1.087], [-6.076, 0.099, 1.087], [-3.038, 0.099, 1.087], [-1.519, 2.918, 1.897], [-10.634, 2.918, 1.897], [-7.596, 2.918, 1.897], [-4.557, 2.918, 1.897], [0.0, 2.961, 2.931], [-9.115, 2.961, 2.931], [-6.076, 2.961, 2.931], [-3.038, 2.961, 2.931], [0.0, 5.772, 3.02], [-9.115, 5.772, 3.02], [-6.076, 5.772, 3.02], [-3.038, 5.772, 3.02], [-10.634, 0.006, 4.054], [-7.596, 0.006, 4.054], [-4.557, 0.006, 4.054], [-1.519, 0.006, 4.054], [0.0, 2.826, 4.864], [-9.115, 2.826, 4.864], [-6.076, 2.826, 4.864], [-3.038, 2.826, 4.864], [-10.634, 1.616, 4.931], [-7.596, 1.616, 4.931], [-4.557, 1.616, 4.931], [-1.519, 1.616, 4.931], [-10.655, 4.24, 5.073], [-7.612, 4.234, 5.059], [-4.54, 4.234, 5.059], [-1.498, 4.24, 5.073], [-6.076, 3.05, 6.866], [-3.01, 3.044, 6.891], [-9.142, 3.045, 6.891], [-0.001, 3.041, 6.935], [-6.077, 5.637, 6.961], [-9.14, 5.656, 7.014], [-3.015, 5.656, 7.014], [-0.0, 5.679, 7.098], [-7.609, 4.449, 7.023], [-4.546, 4.448, 7.023], [-1.507, 4.451, 7.044], [-10.648, 4.45, 7.044], [-6.075, 1.449, 7.789], [-9.155, 1.466, 7.864], [-2.996, 1.465, 7.865], [0.001, 1.489, 7.975], [-7.595, 1.486, 8.842], [-4.556, 1.485, 8.843], [-7.601, 4.294, 8.964], [-4.553, 4.294, 8.965], [-10.628, 4.32, 9.024], [-1.525, 4.318, 9.024], [-10.616, 1.523, 9.023], [-1.535, 1.524, 9.024], [-6.077, 4.26, 9.983], [-3.057, 4.344, 10.007], [-9.095, 4.346, 10.007], [0.0, 4.398, 10.01], [-7.528, 1.376, 10.731], [-4.625, 1.375, 10.732], [-6.077, 0.096, 10.818], [-9.093, 0.163, 10.908], [-3.058, 0.16, 10.908], [-6.077, 2.68, 10.958], [0.001, 0.172, 11.016], [-0.001, 2.824, 11.048], [-10.556, 1.488, 10.986], [-8.969, 2.804, 11.08], [-3.185, 2.801, 11.079], [-1.598, 1.486, 10.987], [-8.235, 3.179, 12.986], [-3.914, 3.175, 12.986], [-12.152, 3.11, 13.025], [-12.148, 0.05, 13.038], [-4.025, 0.113, 13.132], [-8.124, 0.114, 13.136], [-1.882, 1.569, 13.895], [-10.269, 1.573, 13.896], [-6.075, 1.632, 14.046], [-6.076, 4.432, 14.072], [-1.901, 4.509, 14.102], [-10.249, 4.506, 14.11], [-8.123, 2.991, 15.511], [-4.025, 2.995, 15.511], [-12.149, 2.973, 15.562], [-12.142, 0.139, 15.593], [-4.067, 0.137, 15.594], [-8.08, 0.132, 15.598], [-2.02, 4.417, 16.816], [-6.076, 4.438, 16.784], [-10.123, 4.412, 16.83], [-2.032, 1.501, 16.756], [-6.075, 1.533, 16.778], [-10.113, 1.501, 16.763], [-4.051, 0.06, 18.14], [-8.1, 0.064, 18.145], [-12.146, 0.066, 18.169], [-4.037, 2.957, 18.107], [-8.108, 2.961, 18.115], [-12.143, 2.943, 18.144], [-2.022, 1.521, 19.446], [-6.08, 1.523, 19.435], [-10.118, 1.518, 19.46], [-2.023, 4.427, 19.452], [-6.08, 4.42, 19.427], [-10.119, 4.434, 19.477], [-4.052, 2.977, 20.721], [-8.098, 2.981, 20.748], [-12.148, 2.984, 20.754], [-4.05, 0.103, 20.755], [-8.082, 0.086, 20.78], [-12.155, 0.09, 20.786], [-2.026, 4.427, 22.087], [-6.07, 4.433, 22.075], [-10.121, 4.404, 22.119], [-2.012, 1.542, 22.135], [-6.082, 1.543, 22.131], [-10.122, 1.508, 22.115]]}, "structure_relaxed_in_r2scan": {"lattice_angstrom": [[0.0, 5.808, 0.0], [-12.153, 0.0, 0.0], [3.557, -1.221, 38.837]], "species": ["Zn", "Zn", "Zn", "Pt", "Pt", "Pt", "Pt", "Pt", "Pt", "Pt", "Pt", "Pt", "Pt", "Pt", "Zn", "Zn", "Zn", "Zn", "O", "O", "Ga", "Ga", "O", "O", "O", "O", "O", "Ga", "Ga", "O", "Ga", "Ga", "Ga", "Ga", "O", "O", "O", "O", "O", "O", "O", "O", "Ga", "Ga", "Ga", "Ga", "Ga", "Ga", "Ga", "Ga", "O", "O", "O", "O", "O", "O", "O", "O", "O", "O", "O", "O", "O", "O", "O", "O", "Ga", "Ga", "Ga", "Ga", "Ga", "Ga", "Ga", "Ga", "O", "O", "O", "O", "O", "O", "O", "O", "Ga", "Ga", "Ga", "Ga", "Ga", "Ga", "Ga", "Ga", "O", "O", "O", "O", "O", "O", "O", "O", "O", "O", "O", "O", "O", "O", "O", "O", "Ga", "Ga", "Ga", "Ga", "Ga", "Ga", "Ga", "Ga", "O", "O", "O", "O", "O", "O", "O", "O", "Ga", "Ga", "Ga", "Ga", "Ga", "Ga", "Ga", "Ga", "O", "O", "O", "O", "O", "O", "O", "O", "O", "O", "O", "O", "O", "O", "O", "O", "Ga", "Ga", "Ga", "Ga", "Ga", "Ga", "Ga", "Ga", "O", "O", "O", "O", "O", "O", "O", "O", "Ga", "Ga", "Ga", "Ga", "Ga", "Ga", "O", "O", "O", "O", "O", "O", "Ga", "O", "O", "Ga", "Zn", "Zn", "Zn", "Zn", "Pt", "Pt", "Pt", "Pt", "Pt", "Pt", "Pt", "Pt", "Pt", "Pt", "Pt", "Zn", "Zn", "Zn", "Pt", "Pt", "Pt", "Pt", "Pt", "Pt", "Pt", "Pt", "Pt", "Zn", "Zn", "Zn", "Pt", "Pt", "Pt", "Pt", "Pt", "Pt", "Pt", "Pt", "Pt", "Zn", "Zn", "Zn", "Pt", "Pt", "Pt", "Pt", "Pt", "Pt"], "cartesian_positions_angstrom": [[-3.525, 4.183, -15.594], [-11.663, 4.188, -15.592], [-7.602, 4.19, -15.566], [-7.6, 1.355, -15.535], [-11.613, 1.328, -15.547], [-3.578, 1.313, -15.542], [-5.65, 5.691, -14.053], [-9.549, 5.685, -14.061], [-1.524, 5.766, -14.04], [-1.52, 2.659, -14.052], [-9.496, 2.806, -13.87], [-5.715, 2.811, -13.871], [-3.529, 4.227, -13.134], [-11.675, 4.23, -13.132], [-7.605, 4.339, -13.054], [-7.606, 1.268, -13.033], [-11.502, 1.265, -13.018], [-3.699, 1.279, -13.017], [-10.78, 1.593, -11.037], [-4.406, 1.592, -11.039], [-5.99, 2.91, -11.008], [-9.199, 2.909, -10.997], [-7.595, 1.568, -11.042], [-7.594, 4.212, -11.006], [-1.518, 1.715, -10.917], [-4.527, 4.226, -10.871], [-10.657, 4.225, -10.864], [-0.062, 3.018, -10.727], [-2.971, 3.016, -10.723], [-1.519, 4.294, -10.785], [-7.594, -0.006, -10.014], [-4.536, 0.046, -9.99], [-10.651, 0.047, -9.988], [-1.518, 0.13, -9.968], [-6.062, 2.864, -8.999], [-9.127, 2.864, -8.994], [-6.075, 0.061, -9.0], [-9.112, 0.061, -8.998], [-12.149, 0.093, -8.935], [-3.04, 0.093, -8.936], [-12.153, 2.91, -8.819], [-3.037, 2.909, -8.818], [-7.593, 2.904, -7.966], [-10.59, 2.927, -7.862], [-4.601, 2.927, -7.863], [-1.518, 2.943, -7.783], [-6.089, 5.745, -7.044], [-9.1, 5.744, -7.044], [-12.14, 5.744, -7.019], [-3.05, 5.744, -7.019], [-7.594, 4.511, -7.05], [-10.609, 4.536, -6.978], [-4.581, 4.536, -6.978], [-1.518, 4.554, -6.922], [-7.594, 1.346, -6.906], [-10.609, 1.344, -6.869], [-4.582, 1.344, -6.87], [-1.519, 1.339, -6.842], [-3.054, 0.161, -5.034], [0.016, 0.161, -5.034], [-9.096, 0.154, -5.047], [-6.094, 0.154, -5.047], [-3.038, 2.77, -4.931], [0.0, 2.77, -4.931], [-9.115, 2.77, -4.931], [-6.076, 2.77, -4.931], [-1.519, 1.561, -4.864], [-10.634, 1.561, -4.864], [-7.596, 1.561, -4.864], [-4.557, 1.561, -4.864], [-3.038, 4.38, -4.054], [0.0, 4.38, -4.054], [-9.115, 4.38, -4.054], [-6.076, 4.38, -4.054], [-1.519, 4.423, -3.02], [-10.634, 4.423, -3.02], [-7.596, 4.423, -3.02], [-4.557, 4.423, -3.02], [-1.519, 1.426, -2.931], [-10.634, 1.426, -2.931], [-7.596, 1.426, -2.931], [-4.557, 1.426, -2.931], [0.0, 1.469, -1.897], [-9.115, 1.469, -1.897], [-6.076, 1.469, -1.897], [-3.038, 1.469, -1.897], [-1.519, 4.288, -1.087], [-10.634, 4.288, -1.087], [-7.596, 4.288, -1.087], [-4.557, 4.288, -1.087], [0.0, 3.079, -1.02], [-9.115, 3.079, -1.02], [-6.076, 3.079, -1.02], [-3.038, 3.079, -1.02], [0.0, 5.69, -0.913], [-9.115, 5.69, -0.913], [-6.076, 5.69, -0.913], [-3.038, 5.69, -0.913], [-1.519, 4.504, 0.913], [-10.634, 4.504, 0.913], [-7.596, 4.504, 0.913], [-4.557, 4.504, 0.913], [-1.519, 1.308, 1.02], [-10.634, 1.308, 1.02], [-7.596, 1.308, 1.02], [-4.557, 1.308, 1.02], [0.0, 0.099, 1.087], [-9.115, 0.099, 1.087], [-6.076, 0.099, 1.087], [-3.038, 0.099, 1.087], [-1.519, 2.918, 1.897], [-10.634, 2.918, 1.897], [-7.596, 2.918, 1.897], [-4.557, 2.918, 1.897], [0.0, 2.961, 2.931], [-9.115, 2.961, 2.931], [-6.076, 2.961, 2.931], [-3.038, 2.961, 2.931], [0.0, 5.772, 3.02], [-9.115, 5.772, 3.02], [-6.076, 5.772, 3.02], [-3.038, 5.772, 3.02], [-10.634, 0.006, 4.054], [-7.596, 0.006, 4.054], [-4.557, 0.006, 4.054], [-1.519, 0.006, 4.054], [0.0, 2.826, 4.864], [-9.115, 2.826, 4.864], [-6.076, 2.826, 4.864], [-3.038, 2.826, 4.864], [-10.634, 1.616, 4.931], [-7.596, 1.616, 4.931], [-4.557, 1.616, 4.931], [-1.519, 1.616, 4.931], [-10.654, 4.232, 5.048], [-7.611, 4.225, 5.034], [-4.541, 4.226, 5.035], [-1.502, 4.232, 5.047], [-6.077, 3.046, 6.843], [-3.014, 3.04, 6.872], [-9.139, 3.042, 6.868], [-0.003, 3.038, 6.908], [-6.077, 5.639, 6.923], [-9.14, 5.655, 6.976], [-3.014, 5.657, 6.984], [-0.004, 5.68, 7.054], [-7.608, 4.448, 7.02], [-4.546, 4.449, 7.021], [-1.507, 4.446, 7.046], [-10.65, 4.448, 7.044], [-6.078, 1.442, 7.783], [-9.158, 1.457, 7.858], [-2.993, 1.457, 7.87], [-0.008, 1.48, 7.969], [-7.597, 1.473, 8.819], [-4.56, 1.474, 8.82], [-7.601, 4.291, 8.938], [-4.556, 4.291, 8.938], [-10.636, 4.323, 8.998], [-1.52, 4.323, 9.005], [-10.622, 1.517, 8.988], [-1.535, 1.517, 9.01], [-6.079, 4.252, 9.97], [-3.061, 4.334, 9.992], [-9.098, 4.334, 9.99], [0.001, 4.388, 10.017], [-7.536, 1.365, 10.727], [-4.626, 1.366, 10.724], [-6.079, 0.089, 10.787], [-9.095, 0.158, 10.866], [-3.074, 0.155, 10.873], [-6.081, 2.667, 10.92], [0.007, 0.169, 11.01], [0.012, 2.813, 11.046], [-10.552, 1.473, 10.979], [-8.974, 2.786, 11.038], [-3.196, 2.791, 11.043], [-1.609, 1.469, 11.033], [-8.244, 3.114, 13.022], [-3.894, 3.111, 13.019], [-12.13, 3.102, 13.038], [-12.132, 0.044, 13.059], [-4.063, 0.132, 13.137], [-8.069, 0.137, 13.131], [-1.884, 1.564, 13.858], [-10.234, 1.567, 13.886], [-6.07, 1.7, 14.056], [-6.072, 4.402, 14.049], [-1.929, 4.489, 14.059], [-10.198, 4.496, 14.074], [-8.133, 3.008, 15.552], [-4.012, 3.021, 15.542], [-12.145, 2.983, 15.538], [-12.144, 0.142, 15.572], [-4.069, 0.144, 15.596], [-8.08, 0.14, 15.595], [-2.013, 4.463, 16.776], [-6.073, 4.466, 16.751], [-10.128, 4.457, 16.794], [-2.021, 1.529, 16.729], [-6.069, 1.569, 16.763], [-10.128, 1.53, 16.752], [-4.054, 0.102, 18.132], [-8.087, 0.103, 18.131], [-12.147, 0.106, 18.137], [-4.028, 2.996, 18.119], [-8.111, 3.004, 18.124], [-12.146, 3.0, 18.113], [-2.018, 1.552, 19.418], [-6.073, 1.553, 19.415], [-10.116, 1.552, 19.426], [-2.019, 4.456, 19.421], [-6.074, 4.447, 19.404], [-10.114, 4.466, 19.442], [-4.043, 2.996, 20.705], [-8.102, 3.002, 20.711], [-12.135, 3.002, 20.708], [-4.044, 0.1, 20.728], [-8.077, 0.098, 20.718], [-12.162, 0.106, 20.721], [-2.023, 4.447, 22.068], [-6.061, 4.454, 22.056], [-10.115, 4.446, 22.096], [-2.015, 1.574, 22.102], [-6.063, 1.575, 22.09], [-10.119, 1.538, 22.075]]}}, {"contact_face": "(111)", "contact_strains_percent": [5.4, -4.5], "area_angstrom2": 52.9, "formula": "Ga48O72Pt32Zn15", "electron_barrier_eV": 0.82, "hole_barrier_eV": 3.37, "interface_energy_J_per_m2": 1.76, "rough_electron_barriers_at_the_semiconductors_upper_and_lower_faces_from_the_field_in_its_middle_eV": [0.61, 1.03], "k_mesh": [6, 4, 1], "largest_force_eV_per_angstrom": 0.091, "relaxation_settled": true, "thickest_mixed_layer_angstrom": 0.0, "contact_atoms": 47, "contact_atoms_over_3.6_angstrom_from_the_semiconductors": 32, "structure_from_the_learned_potential": {"lattice_angstrom": [[0.0, 5.808, 0.0], [-9.115, 0.0, 0.0], [4.506, 2.203, 37.748]], "species": ["Zn", "Zn", "Pt", "Pt", "Pt", "Pt", "Pt", "Pt", "Pt", "Pt", "Zn", "Pt", "Zn", "Zn", "Pt", "Pt", "O", "Ga", "O", "O", "O", "O", "O", "Ga", "Ga", "Ga", "Ga", "Ga", "O", "O", "O", "O", "O", "O", "Ga", "Ga", "Ga", "Ga", "Ga", "Ga", "O", "O", "O", "O", "O", "O", "O", "O", "O", "O", "O", "O", "Ga", "Ga", "Ga", "Ga", "Ga", "Ga", "O", "O", "O", "O", "O", "O", "Ga", "Ga", "Ga", "Ga", "Ga", "Ga", "O", "O", "O", "O", "O", "O", "O", "O", "O", "O", "O", "O", "Ga", "Ga", "Ga", "Ga", "Ga", "Ga", "O", "O", "O", "O", "O", "O", "Ga", "Ga", "Ga", "Ga", "Ga", "Ga", "O", "O", "O", "O", "O", "O", "O", "O", "O", "O", "O", "O", "Ga", "Ga", "Ga", "Ga", "Ga", "Ga", "O", "O", "O", "O", "O", "O", "Ga", "Ga", "Ga", "Ga", "Ga", "O", "O", "O", "O", "Ga", "O", "O", "Zn", "Zn", "Pt", "Pt", "Pt", "Zn", "Pt", "Pt", "Pt", "Pt", "Pt", "Zn", "Pt", "Zn", "Zn", "Pt", "Pt", "Zn", "Zn", "Pt", "Pt", "Pt", "Pt", "Pt", "Pt", "Zn", "Zn", "Pt", "Pt", "Pt", "Pt"], "cartesian_positions_angstrom": [[-2.592, 1.673, -15.797], [-7.147, 4.56, -15.641], [-7.18, 1.797, -15.68], [-4.854, 3.204, -15.636], [-2.626, 4.711, -15.64], [-0.314, 0.288, -15.553], [-0.416, 3.154, -15.473], [-4.941, 0.278, -15.521], [-7.49, 0.164, -13.548], [-2.974, 2.935, -13.577], [-3.087, 0.296, -13.537], [-7.588, 3.18, -13.409], [-5.372, 1.709, -13.304], [-0.792, 4.567, -13.232], [-5.093, 4.592, -13.239], [-0.835, 1.39, -13.191], [-1.401, 4.24, -11.086], [-3.047, 2.917, -11.016], [-4.671, 1.644, -11.073], [-1.433, 1.61, -10.997], [-4.652, 4.263, -11.012], [-7.583, 1.646, -10.851], [-7.606, 4.207, -10.88], [-9.065, 2.895, -10.728], [-6.126, 2.948, -10.712], [-1.493, -0.013, -10.041], [-4.58, 0.07, -10.054], [-7.592, 0.023, -9.981], [-3.039, 0.053, -9.068], [-3.039, 2.913, -9.034], [-0.011, 0.041, -8.975], [-6.059, 0.046, -8.978], [-0.006, 2.912, -8.841], [-6.072, 2.912, -8.831], [-1.567, 2.925, -7.879], [-4.508, 2.936, -7.873], [-7.599, 2.928, -7.788], [-3.04, 5.764, -7.049], [-0.014, 5.736, -7.029], [-6.064, 5.74, -7.031], [-1.549, 4.538, -7.014], [-4.529, 4.541, -7.001], [-7.595, 4.549, -6.962], [-1.546, 1.344, -6.907], [-4.529, 1.349, -6.907], [-7.596, 1.326, -6.874], [-3.037, 0.155, -5.059], [-0.015, 0.152, -5.063], [-6.062, 0.154, -5.064], [-3.038, 2.77, -4.931], [0.0, 2.77, -4.931], [-6.076, 2.77, -4.931], [-1.519, 1.561, -4.864], [-7.596, 1.561, -4.864], [-4.557, 1.561, -4.864], [-3.038, 4.38, -4.054], [0.0, 4.38, -4.054], [-6.076, 4.38, -4.054], [-1.519, 4.423, -3.02], [-7.596, 4.423, -3.02], [-4.557, 4.423, -3.02], [-1.519, 1.426, -2.931], [-7.596, 1.426, -2.931], [-4.557, 1.426, -2.931], [0.0, 1.469, -1.897], [-6.076, 1.469, -1.897], [-3.038, 1.469, -1.897], [-1.519, 4.288, -1.087], [-7.596, 4.288, -1.087], [-4.557, 4.288, -1.087], [0.0, 3.079, -1.02], [-6.076, 3.079, -1.02], [-3.038, 3.079, -1.02], [0.0, 5.69, -0.913], [-6.076, 5.69, -0.913], [-3.038, 5.69, -0.913], [-1.519, 4.504, 0.913], [-7.596, 4.504, 0.913], [-4.557, 4.504, 0.913], [-1.519, 1.308, 1.02], [-7.596, 1.308, 1.02], [-4.557, 1.308, 1.02], [0.0, 0.099, 1.087], [-6.076, 0.099, 1.087], [-3.038, 0.099, 1.087], [-1.519, 2.918, 1.897], [-7.596, 2.918, 1.897], [-4.557, 2.918, 1.897], [0.0, 2.961, 2.931], [-6.076, 2.961, 2.931], [-3.038, 2.961, 2.931], [0.0, 5.772, 3.02], [-6.076, 5.772, 3.02], [-3.038, 5.772, 3.02], [-7.596, 0.006, 4.054], [-4.557, 0.006, 4.054], [-1.519, 0.006, 4.054], [0.0, 2.826, 4.864], [-6.076, 2.826, 4.864], [-3.038, 2.826, 4.864], [-7.596, 1.616, 4.931], [-4.557, 1.616, 4.931], [-1.519, 1.616, 4.931], [-7.59, 4.235, 5.065], [-4.554, 4.233, 5.066], [-1.528, 4.235, 5.068], [-0.004, 3.062, 6.887], [-6.064, 3.044, 6.907], [-3.046, 3.037, 6.918], [-3.046, 5.664, 7.011], [-6.066, 5.657, 7.005], [-0.006, 5.664, 6.998], [-7.594, 4.462, 7.021], [-1.529, 4.458, 7.033], [-4.553, 4.444, 7.034], [-0.007, 1.479, 7.831], [-6.048, 1.459, 7.868], [-3.059, 1.456, 7.898], [-7.596, 1.493, 8.885], [-1.511, 1.49, 8.919], [-7.601, 4.358, 8.975], [-4.566, 1.427, 8.995], [-1.522, 4.357, 8.997], [-4.547, 4.321, 9.005], [-6.079, 4.346, 9.982], [0.001, 4.476, 9.99], [-3.034, 4.316, 10.034], [-7.606, 1.557, 10.773], [-1.517, 1.503, 10.824], [0.004, 2.887, 10.97], [-6.073, 2.75, 10.965], [-9.072, 0.262, 11.008], [-3.074, 2.716, 10.988], [-4.56, 1.393, 10.962], [-2.967, 0.08, 11.014], [-6.176, 0.067, 11.054], [-6.493, 5.17, 13.07], [-0.025, 3.735, 13.122], [-2.255, 5.308, 13.235], [-2.199, 2.394, 13.228], [-6.829, 2.568, 13.256], [-9.084, 0.88, 13.306], [-4.558, 0.959, 13.532], [-7.257, 0.734, 15.219], [-0.579, 5.256, 15.355], [-0.553, 2.37, 15.362], [-2.871, 3.896, 15.488], [-5.074, 5.16, 15.464], [-5.215, 2.521, 15.544], [-7.475, 3.837, 15.459], [-2.831, 1.027, 15.499], [-3.605, 5.437, 17.652], [-8.108, 2.42, 17.61], [-1.279, 3.894, 17.637], [-5.869, 1.005, 17.65], [-3.595, 2.493, 17.727], [-8.145, 5.362, 17.605], [-1.287, 1.018, 17.667], [-5.862, 3.976, 17.68], [-1.997, 2.492, 19.914], [-6.54, 5.402, 19.88], [-8.801, 1.057, 19.886], [-4.276, 3.976, 19.934], [-1.951, 5.399, 19.878], [-6.493, 2.467, 19.869], [-8.818, 3.899, 19.881], [-4.243, 0.998, 19.986]]}, "structure_relaxed_in_r2scan": {"lattice_angstrom": [[0.0, 5.808, 0.0], [-9.115, 0.0, 0.0], [4.774, 2.143, 37.86]], "species": ["Zn", "Zn", "Pt", "Pt", "Pt", "Pt", "Pt", "Pt", "Pt", "Pt", "Zn", "Pt", "Zn", "Zn", "Pt", "Pt", "O", "Ga", "O", "O", "O", "O", "O", "Ga", "Ga", "Ga", "Ga", "Ga", "O", "O", "O", "O", "O", "O", "Ga", "Ga", "Ga", "Ga", "Ga", "Ga", "O", "O", "O", "O", "O", "O", "O", "O", "O", "O", "O", "O", "Ga", "Ga", "Ga", "Ga", "Ga", "Ga", "O", "O", "O", "O", "O", "O", "Ga", "Ga", "Ga", "Ga", "Ga", "Ga", "O", "O", "O", "O", "O", "O", "O", "O", "O", "O", "O", "O", "Ga", "Ga", "Ga", "Ga", "Ga", "Ga", "O", "O", "O", "O", "O", "O", "Ga", "Ga", "Ga", "Ga", "Ga", "Ga", "O", "O", "O", "O", "O", "O", "O", "O", "O", "O", "O", "O", "Ga", "Ga", "Ga", "Ga", "Ga", "Ga", "O", "O", "O", "O", "O", "O", "Ga", "Ga", "Ga", "Ga", "Ga", "O", "O", "O", "O", "Ga", "O", "O", "Zn", "Zn", "Pt", "Pt", "Pt", "Zn", "Pt", "Pt", "Pt", "Pt", "Pt", "Zn", "Pt", "Zn", "Zn", "Pt", "Pt", "Zn", "Zn", "Pt", "Pt", "Pt", "Pt", "Pt", "Pt", "Zn", "Zn", "Pt", "Pt", "Pt", "Pt"], "cartesian_positions_angstrom": [[-2.634, 1.778, -15.815], [-7.216, 4.642, -15.76], [-7.222, 1.772, -15.764], [-4.931, 3.228, -15.81], [-2.652, 4.662, -15.626], [-0.408, 0.302, -15.696], [-0.416, 3.18, -15.66], [-4.907, 0.324, -15.766], [-7.772, 0.186, -13.61], [-3.287, 2.976, -13.555], [-3.285, 0.317, -13.57], [-7.779, 3.228, -13.539], [-5.617, 1.696, -13.564], [-0.976, 4.55, -13.39], [-5.419, 4.647, -13.551], [-1.021, 1.511, -13.391], [-1.426, 4.248, -11.053], [-3.069, 2.933, -10.996], [-4.638, 1.643, -10.951], [-1.441, 1.645, -11.006], [-4.636, 4.235, -10.921], [-7.578, 1.664, -10.864], [-7.584, 4.201, -10.87], [-9.075, 2.921, -10.731], [-6.089, 2.937, -10.674], [-1.496, 0.023, -10.06], [-4.574, 0.042, -10.014], [-7.59, 0.034, -9.998], [-3.018, 0.053, -9.024], [-3.032, 2.925, -8.974], [-0.009, 0.048, -8.974], [-6.078, 0.048, -8.947], [-0.002, 2.92, -8.829], [-6.084, 2.916, -8.786], [-1.558, 2.942, -7.869], [-4.509, 2.943, -7.864], [-7.609, 2.941, -7.778], [-3.033, 5.767, -7.055], [-0.011, 5.749, -7.037], [-6.067, 5.743, -7.03], [-1.536, 4.543, -6.966], [-4.532, 4.546, -6.967], [-7.602, 4.553, -6.919], [-1.534, 1.356, -6.878], [-4.534, 1.353, -6.877], [-7.604, 1.336, -6.848], [-3.037, 0.162, -5.032], [-0.013, 0.162, -5.032], [-6.064, 0.161, -5.034], [-3.038, 2.77, -4.931], [0.0, 2.77, -4.931], [-6.076, 2.77, -4.931], [-1.519, 1.561, -4.864], [-7.596, 1.561, -4.864], [-4.557, 1.561, -4.864], [-3.038, 4.38, -4.054], [0.0, 4.38, -4.054], [-6.076, 4.38, -4.054], [-1.519, 4.423, -3.02], [-7.596, 4.423, -3.02], [-4.557, 4.423, -3.02], [-1.519, 1.426, -2.931], [-7.596, 1.426, -2.931], [-4.557, 1.426, -2.931], [0.0, 1.469, -1.897], [-6.076, 1.469, -1.897], [-3.038, 1.469, -1.897], [-1.519, 4.288, -1.087], [-7.596, 4.288, -1.087], [-4.557, 4.288, -1.087], [0.0, 3.079, -1.02], [-6.076, 3.079, -1.02], [-3.038, 3.079, -1.02], [0.0, 5.69, -0.913], [-6.076, 5.69, -0.913], [-3.038, 5.69, -0.913], [-1.519, 4.504, 0.913], [-7.596, 4.504, 0.913], [-4.557, 4.504, 0.913], [-1.519, 1.308, 1.02], [-7.596, 1.308, 1.02], [-4.557, 1.308, 1.02], [0.0, 0.099, 1.087], [-6.076, 0.099, 1.087], [-3.038, 0.099, 1.087], [-1.519, 2.918, 1.897], [-7.596, 2.918, 1.897], [-4.557, 2.918, 1.897], [0.0, 2.961, 2.931], [-6.076, 2.961, 2.931], [-3.038, 2.961, 2.931], [0.0, 5.772, 3.02], [-6.076, 5.772, 3.02], [-3.038, 5.772, 3.02], [-7.596, 0.006, 4.054], [-4.557, 0.006, 4.054], [-1.519, 0.006, 4.054], [0.0, 2.826, 4.864], [-6.076, 2.826, 4.864], [-3.038, 2.826, 4.864], [-7.596, 1.616, 4.931], [-4.557, 1.616, 4.931], [-1.519, 1.616, 4.931], [-7.598, 4.228, 5.037], [-4.559, 4.226, 5.037], [-1.527, 4.228, 5.041], [-0.004, 3.051, 6.867], [-6.071, 3.039, 6.874], [-3.048, 3.034, 6.884], [-3.049, 5.665, 6.965], [-6.074, 5.659, 6.952], [-0.008, 5.664, 6.96], [-7.598, 4.458, 7.021], [-1.53, 4.455, 7.031], [-4.558, 4.446, 7.03], [-0.012, 1.466, 7.842], [-6.061, 1.45, 7.853], [-3.059, 1.45, 7.884], [-7.595, 1.48, 8.864], [-1.522, 1.489, 8.893], [-7.594, 4.359, 8.952], [-4.573, 1.425, 8.941], [-1.53, 4.365, 8.966], [-4.56, 4.326, 8.972], [-6.082, 4.331, 9.986], [-0.003, 4.447, 9.975], [-3.042, 4.337, 10.014], [-7.612, 1.538, 10.778], [-1.527, 1.498, 10.832], [0.002, 2.847, 10.909], [-6.07, 2.715, 10.914], [-9.088, 0.243, 10.941], [-3.076, 2.733, 10.938], [-4.553, 1.413, 10.924], [-3.009, 0.117, 10.953], [-6.162, 0.059, 11.046], [-6.51, 5.234, 13.095], [-0.023, 3.823, 13.191], [-2.186, 5.363, 13.318], [-2.144, 2.403, 13.27], [-6.879, 2.62, 13.332], [-9.046, 0.948, 13.351], [-4.532, 1.024, 13.523], [-7.115, 0.759, 15.261], [-0.468, 5.31, 15.41], [-0.42, 2.389, 15.418], [-2.734, 3.901, 15.502], [-4.957, 5.184, 15.474], [-5.082, 2.593, 15.512], [-7.389, 3.878, 15.552], [-2.712, 1.061, 15.513], [-3.49, 5.438, 17.628], [-7.98, 2.404, 17.668], [-1.142, 3.916, 17.668], [-5.731, 1.04, 17.686], [-3.445, 2.497, 17.708], [-7.978, 5.388, 17.651], [-1.155, 1.006, 17.71], [-5.715, 3.934, 17.726], [-1.829, 2.482, 19.899], [-6.372, 5.385, 19.905], [-8.664, 0.998, 19.897], [-4.131, 3.917, 19.931], [-1.856, 5.356, 19.882], [-6.407, 2.428, 19.959], [-8.662, 3.919, 19.849], [-4.111, 1.009, 19.936]]}}, {"contact_face": "(100)", "contact_strains_percent": [-1.3, -5.7], "area_angstrom2": 70.6, "formula": "Ga64O96Pt46Zn21", "electron_barrier_eV": 0.68, "hole_barrier_eV": 3.5, "interface_energy_J_per_m2": 1.84, "k_mesh": [4, 4, 1], "largest_force_eV_per_angstrom": 0.053, "relaxation_settled": true, "thickest_mixed_layer_angstrom": 0.0, "contact_atoms": 67, "contact_atoms_over_3.6_angstrom_from_the_semiconductors": 50, "structure_from_the_learned_potential": {"lattice_angstrom": [[6.077, 5.808, 0.0], [-6.077, 5.808, 0.0], [0.05, 1.657, 38.621]], "species": ["Pt", "Pt", "Pt", "Pt", "Pt", "Pt", "Pt", "Pt", "Pt", "Pt", "Zn", "Zn", "Zn", "Zn", "Pt", "Zn", "Pt", "Zn", "Pt", "O", "O", "O", "O", "Ga", "Ga", "O", "O", "Ga", "O", "O", "Ga", "Ga", "Ga", "Ga", "Ga", "O", "O", "O", "O", "O", "O", "O", "O", "Ga", "Ga", "Ga", "Ga", "Ga", "Ga", "Ga", "Ga", "O", "O", "O", "O", "O", "O", "O", "O", "O", "O", "O", "O", "O", "O", "O", "O", "Ga", "Ga", "Ga", "Ga", "Ga", "Ga", "Ga", "Ga", "O", "O", "O", "O", "O", "O", "O", "O", "Ga", "Ga", "Ga", "Ga", "Ga", "Ga", "Ga", "Ga", "O", "O", "O", "O", "O", "O", "O", "O", "O", "O", "O", "O", "O", "O", "O", "O", "Ga", "Ga", "Ga", "Ga", "Ga", "Ga", "Ga", "Ga", "O", "O", "O", "O", "O", "O", "O", "O", "Ga", "Ga", "Ga", "Ga", "Ga", "Ga", "Ga", "Ga", "O", "O", "O", "O", "O", "O", "O", "O", "O", "O", "O", "O", "O", "O", "O", "O", "Ga", "Ga", "Ga", "Ga", "Ga", "Ga", "Ga", "Ga", "O", "O", "O", "O", "O", "O", "O", "O", "Ga", "Ga", "Ga", "Ga", "Ga", "O", "Ga", "O", "Ga", "Ga", "O", "O", "O", "O", "O", "O", "Pt", "Pt", "Pt", "Zn", "Zn", "Zn", "Zn", "Zn", "Pt", "Pt", "Pt", "Pt", "Pt", "Pt", "Pt", "Pt", "Pt", "Pt", "Zn", "Zn", "Zn", "Zn", "Zn", "Pt", "Pt", "Pt", "Pt", "Pt", "Pt", "Pt", "Pt", "Pt", "Pt", "Pt", "Pt", "Pt", "Pt", "Pt", "Zn", "Zn", "Zn", "Zn", "Zn", "Pt", "Pt", "Pt", "Pt", "Pt"], "cartesian_positions_angstrom": [[-0.636, 3.802, -15.377], [-4.25, 5.029, -15.294], [-3.066, 8.475, -15.245], [0.574, 7.349, -15.321], [2.993, 8.469, -15.216], [-0.634, 9.687, -15.227], [-1.84, 6.161, -15.262], [1.81, 5.023, -15.163], [0.547, 1.474, -15.127], [4.2, 6.152, -14.936], [-0.164, 5.464, -13.456], [1.118, 9.435, -13.358], [-3.634, 6.711, -13.348], [3.724, 4.293, -13.279], [1.111, 3.262, -13.217], [2.179, 6.852, -13.275], [-2.488, 4.264, -13.162], [-1.158, 1.992, -13.229], [-0.902, 7.878, -13.152], [1.798, 7.267, -11.26], [-1.447, 1.643, -11.111], [4.404, 4.3, -11.066], [1.595, 1.557, -11.014], [-3.033, 2.965, -10.902], [-0.13, 8.842, -10.903], [-1.617, 7.47, -10.95], [1.428, 9.994, -10.953], [0.038, 2.949, -10.842], [-1.491, 4.276, -10.93], [1.569, 4.197, -10.874], [2.983, 2.9, -10.665], [4.547, 5.892, -10.07], [1.577, 5.865, -10.045], [-4.564, 5.801, -10.008], [-1.514, 5.864, -9.986], [0.048, 5.93, -9.039], [-0.03, 0.037, -9.027], [3.07, 5.893, -8.993], [3.027, 8.685, -8.982], [-3.045, 5.849, -8.989], [-0.029, 8.704, -8.981], [0.002, 2.875, -8.925], [3.037, 2.901, -8.806], [-1.538, 2.919, -7.892], [1.507, 8.73, -7.916], [1.485, 2.932, -7.807], [-1.489, 8.742, -7.814], [0.006, 5.766, -7.047], [-0.004, 11.561, -7.042], [3.044, 5.759, -7.038], [-3.042, 5.731, -7.036], [-1.51, 4.543, -7.057], [-4.568, 4.528, -7.049], [1.512, 4.562, -7.005], [4.568, 4.547, -6.978], [1.516, 7.169, -6.915], [4.554, 7.159, -6.903], [-1.503, 7.142, -6.897], [-4.571, 7.136, -6.89], [-3.036, 5.953, -5.079], [0.001, 0.152, -5.069], [0.0, 5.96, -5.071], [3.035, 5.963, -5.071], [-3.038, 8.578, -4.931], [0.0, 2.77, -4.931], [0.0, 8.578, -4.931], [3.038, 8.578, -4.931], [-1.519, 7.369, -4.864], [1.519, 1.561, -4.864], [1.519, 7.369, -4.864], [-1.519, 1.561, -4.864], [-3.038, 4.38, -4.054], [0.0, 10.188, -4.054], [0.0, 4.38, -4.054], [3.038, 4.38, -4.054], [-1.519, 4.423, -3.02], [-4.557, 4.423, -3.02], [1.519, 4.423, -3.02], [4.557, 4.423, -3.02], [-1.519, 7.234, -2.931], [-4.557, 7.234, -2.931], [1.519, 7.234, -2.931], [4.557, 7.234, -2.931], [0.0, 7.276, -1.897], [-3.038, 7.276, -1.897], [3.038, 7.276, -1.897], [0.0, 1.469, -1.897], [-1.519, 4.288, -1.087], [1.519, 10.096, -1.087], [1.519, 4.288, -1.087], [-1.519, 10.096, -1.087], [0.0, 3.079, -1.02], [-3.038, 3.079, -1.02], [3.038, 3.079, -1.02], [0.0, 8.886, -1.02], [0.0, 5.69, -0.913], [-3.038, 5.69, -0.913], [3.038, 5.69, -0.913], [0.0, 11.498, -0.913], [-1.519, 4.504, 0.913], [-4.557, 4.504, 0.913], [1.519, 4.504, 0.913], [4.557, 4.504, 0.913], [-1.519, 7.116, 1.02], [-4.557, 7.116, 1.02], [1.519, 7.116, 1.02], [4.557, 7.116, 1.02], [0.0, 5.907, 1.087], [-3.038, 5.907, 1.087], [3.038, 5.907, 1.087], [0.0, 0.099, 1.087], [-1.519, 2.918, 1.897], [1.519, 8.726, 1.897], [1.519, 2.918, 1.897], [-1.519, 8.726, 1.897], [0.0, 2.961, 2.931], [-3.038, 2.961, 2.931], [3.038, 2.961, 2.931], [0.0, 8.769, 2.931], [0.0, 5.772, 3.02], [-3.038, 5.772, 3.02], [3.038, 5.772, 3.02], [0.0, 11.58, 3.02], [1.519, 5.814, 4.054], [-1.519, 5.814, 4.054], [4.557, 5.814, 4.054], [-4.557, 5.814, 4.054], [0.0, 2.826, 4.864], [3.038, 8.634, 4.864], [-3.038, 8.634, 4.864], [0.0, 8.634, 4.864], [1.519, 1.616, 4.931], [-1.519, 1.616, 4.931], [-1.519, 7.424, 4.931], [1.519, 7.424, 4.931], [1.514, 4.234, 5.067], [-1.516, 4.237, 5.069], [-1.512, 10.039, 5.066], [1.514, 10.04, 5.066], [-3.042, 3.046, 6.89], [3.042, 3.045, 6.886], [0.005, 3.052, 6.9], [-0.005, 8.84, 6.919], [3.034, 5.652, 6.969], [-3.039, 5.649, 7.001], [-0.005, 11.442, 7.019], [0.008, 5.657, 7.046], [-1.516, 4.453, 7.032], [-4.56, 4.437, 7.034], [4.545, 4.438, 7.044], [1.526, 4.447, 7.044], [3.021, 7.259, 7.823], [0.003, 1.456, 7.831], [-3.023, 7.268, 7.838], [0.003, 7.27, 7.906], [4.544, 7.276, 8.864], [1.53, 1.499, 8.879], [1.546, 7.28, 8.943], [-1.54, 7.293, 8.944], [-1.518, 4.349, 8.996], [1.518, 10.107, 8.999], [-1.571, 10.125, 9.023], [1.572, 4.346, 9.027], [-0.022, 10.122, 9.996], [0.021, 4.398, 9.993], [-3.038, 4.355, 10.004], [3.04, 4.355, 10.121], [-1.48, 1.462, 10.75], [-0.004, 0.146, 10.875], [1.478, 1.454, 10.772], [-0.012, 2.772, 10.908], [1.508, 7.291, 10.866], [-1.506, 7.244, 10.868], [0.06, 5.975, 10.959], [-3.09, 5.964, 10.952], [3.097, 8.56, 10.971], [-0.058, 8.557, 10.987], [3.122, 5.94, 11.149], [-3.112, 8.584, 11.165], [-2.277, 6.1, 13.152], [2.305, 8.396, 13.154], [0.043, 1.428, 13.178], [2.529, 2.661, 13.278], [3.588, 6.024, 13.276], [-1.252, 3.742, 13.413], [0.013, 7.249, 13.405], [-4.78, 4.943, 13.425], [3.062, 4.342, 15.12], [0.656, 3.22, 15.094], [5.465, 5.462, 15.108], [-1.787, 7.865, 15.186], [1.825, 6.623, 15.178], [-3.019, 4.337, 15.297], [-0.607, 5.505, 15.252], [0.646, 8.981, 15.257], [-1.806, 1.995, 15.274], [-4.229, 6.686, 15.3], [-4.848, 4.921, 17.264], [0.026, 7.243, 17.251], [-1.186, 3.753, 17.256], [3.662, 6.059, 17.227], [2.454, 2.615, 17.236], [-2.424, 6.096, 17.306], [2.476, 8.376, 17.312], [1.216, 4.903, 17.214], [0.01, 1.438, 17.286], [-1.17, 9.584, 17.219], [-4.243, 6.661, 19.32], [0.63, 8.985, 19.296], [-0.574, 5.504, 19.284], [-1.797, 2.007, 19.349], [3.055, 4.341, 19.24], [-3.013, 4.328, 19.315], [1.852, 6.655, 19.3], [0.626, 3.176, 19.305], [5.481, 5.502, 19.312], [-1.8, 7.836, 19.269], [-4.844, 4.934, 21.335], [0.04, 7.244, 21.335], [-1.211, 3.73, 21.372], [3.671, 6.105, 21.407], [2.446, 2.597, 21.332], [-2.388, 6.078, 21.29], [2.458, 8.404, 21.365], [1.276, 4.91, 21.314], [0.001, 1.466, 21.399], [-1.23, 9.576, 21.295]]}, "structure_relaxed_in_r2scan": {"lattice_angstrom": [[6.077, 5.808, 0.0], [-6.077, 5.808, 0.0], [0.07, 1.727, 38.705]], "species": ["Pt", "Pt", "Pt", "Pt", "Pt", "Pt", "Pt", "Pt", "Pt", "Pt", "Zn", "Zn", "Zn", "Zn", "Pt", "Zn", "Pt", "Zn", "Pt", "O", "O", "O", "O", "Ga", "Ga", "O", "O", "Ga", "O", "O", "Ga", "Ga", "Ga", "Ga", "Ga", "O", "O", "O", "O", "O", "O", "O", "O", "Ga", "Ga", "Ga", "Ga", "Ga", "Ga", "Ga", "Ga", "O", "O", "O", "O", "O", "O", "O", "O", "O", "O", "O", "O", "O", "O", "O", "O", "Ga", "Ga", "Ga", "Ga", "Ga", "Ga", "Ga", "Ga", "O", "O", "O", "O", "O", "O", "O", "O", "Ga", "Ga", "Ga", "Ga", "Ga", "Ga", "Ga", "Ga", "O", "O", "O", "O", "O", "O", "O", "O", "O", "O", "O", "O", "O", "O", "O", "O", "Ga", "Ga", "Ga", "Ga", "Ga", "Ga", "Ga", "Ga", "O", "O", "O", "O", "O", "O", "O", "O", "Ga", "Ga", "Ga", "Ga", "Ga", "Ga", "Ga", "Ga", "O", "O", "O", "O", "O", "O", "O", "O", "O", "O", "O", "O", "O", "O", "O", "O", "Ga", "Ga", "Ga", "Ga", "Ga", "Ga", "Ga", "Ga", "O", "O", "O", "O", "O", "O", "O", "O", "Ga", "Ga", "Ga", "Ga", "Ga", "O", "Ga", "O", "Ga", "Ga", "O", "O", "O", "O", "O", "O", "Pt", "Pt", "Pt", "Zn", "Zn", "Zn", "Zn", "Zn", "Pt", "Pt", "Pt", "Pt", "Pt", "Pt", "Pt", "Pt", "Pt", "Pt", "Zn", "Zn", "Zn", "Zn", "Zn", "Pt", "Pt", "Pt", "Pt", "Pt", "Pt", "Pt", "Pt", "Pt", "Pt", "Pt", "Pt", "Pt", "Pt", "Pt", "Zn", "Zn", "Zn", "Zn", "Zn", "Pt", "Pt", "Pt", "Pt", "Pt"], "cartesian_positions_angstrom": [[-0.655, 3.759, -15.417], [-4.298, 4.966, -15.4], [-3.104, 8.423, -15.363], [0.566, 7.307, -15.37], [2.997, 8.396, -15.27], [-0.695, 9.653, -15.318], [-1.865, 6.115, -15.353], [1.815, 4.994, -15.282], [0.48, 1.402, -15.227], [4.184, 6.098, -14.763], [-0.17, 5.419, -13.475], [1.064, 9.384, -13.428], [-3.647, 6.698, -13.446], [3.63, 4.151, -13.309], [1.124, 3.212, -13.316], [2.127, 6.808, -13.274], [-2.569, 4.307, -13.255], [-1.167, 2.078, -13.234], [-0.953, 7.838, -13.201], [1.8, 7.282, -11.232], [-1.449, 1.665, -11.056], [4.421, 4.287, -10.979], [1.566, 1.605, -10.89], [-3.024, 2.983, -10.889], [-0.126, 8.84, -10.934], [-1.612, 7.477, -10.888], [1.446, 9.982, -10.874], [0.054, 2.948, -10.821], [-1.49, 4.257, -10.887], [1.556, 4.197, -10.8], [2.987, 2.914, -10.643], [4.545, 5.9, -10.048], [1.569, 5.874, -10.033], [-4.565, 5.808, -9.984], [-1.512, 5.858, -9.979], [0.043, 5.925, -9.002], [-0.032, 0.045, -8.984], [3.062, 5.9, -8.959], [3.032, 8.686, -8.938], [-3.038, 5.844, -8.955], [-0.018, 8.699, -8.956], [-0.004, 2.892, -8.871], [3.041, 2.908, -8.766], [-1.541, 2.926, -7.871], [1.507, 8.734, -7.91], [1.488, 2.938, -7.797], [-1.477, 8.743, -7.817], [0.007, 5.763, -7.045], [-0.002, 11.558, -7.038], [3.046, 5.752, -7.034], [-3.041, 5.731, -7.031], [-1.512, 4.54, -6.994], [-4.566, 4.525, -7.002], [1.514, 4.559, -6.95], [4.572, 4.54, -6.94], [1.515, 7.168, -6.881], [4.553, 7.157, -6.866], [-1.501, 7.143, -6.864], [-4.569, 7.138, -6.858], [-3.036, 5.963, -5.045], [0.002, 0.16, -5.035], [0.002, 5.968, -5.037], [3.037, 5.97, -5.038], [-3.038, 8.578, -4.931], [0.0, 2.77, -4.931], [0.0, 8.578, -4.931], [3.038, 8.578, -4.931], [-1.519, 7.369, -4.864], [1.519, 1.561, -4.864], [1.519, 7.369, -4.864], [-1.519, 1.561, -4.864], [-3.038, 4.38, -4.054], [0.0, 10.188, -4.054], [0.0, 4.38, -4.054], [3.038, 4.38, -4.054], [-1.519, 4.423, -3.02], [-4.557, 4.423, -3.02], [1.519, 4.423, -3.02], [4.557, 4.423, -3.02], [-1.519, 7.234, -2.931], [-4.557, 7.234, -2.931], [1.519, 7.234, -2.931], [4.557, 7.234, -2.931], [0.0, 7.276, -1.897], [-3.038, 7.276, -1.897], [3.038, 7.276, -1.897], [0.0, 1.469, -1.897], [-1.519, 4.288, -1.087], [1.519, 10.096, -1.087], [1.519, 4.288, -1.087], [-1.519, 10.096, -1.087], [0.0, 3.079, -1.02], [-3.038, 3.079, -1.02], [3.038, 3.079, -1.02], [0.0, 8.886, -1.02], [0.0, 5.69, -0.913], [-3.038, 5.69, -0.913], [3.038, 5.69, -0.913], [0.0, 11.498, -0.913], [-1.519, 4.504, 0.913], [-4.557, 4.504, 0.913], [1.519, 4.504, 0.913], [4.557, 4.504, 0.913], [-1.519, 7.116, 1.02], [-4.557, 7.116, 1.02], [1.519, 7.116, 1.02], [4.557, 7.116, 1.02], [0.0, 5.907, 1.087], [-3.038, 5.907, 1.087], [3.038, 5.907, 1.087], [0.0, 0.099, 1.087], [-1.519, 2.918, 1.897], [1.519, 8.726, 1.897], [1.519, 2.918, 1.897], [-1.519, 8.726, 1.897], [0.0, 2.961, 2.931], [-3.038, 2.961, 2.931], [3.038, 2.961, 2.931], [0.0, 8.769, 2.931], [0.0, 5.772, 3.02], [-3.038, 5.772, 3.02], [3.038, 5.772, 3.02], [0.0, 11.58, 3.02], [1.519, 5.814, 4.054], [-1.519, 5.814, 4.054], [4.557, 5.814, 4.054], [-4.557, 5.814, 4.054], [0.0, 2.826, 4.864], [3.038, 8.634, 4.864], [-3.038, 8.634, 4.864], [0.0, 8.634, 4.864], [1.519, 1.616, 4.931], [-1.519, 1.616, 4.931], [-1.519, 7.424, 4.931], [1.519, 7.424, 4.931], [1.514, 4.226, 5.037], [-1.515, 4.229, 5.039], [-1.513, 10.032, 5.036], [1.513, 10.033, 5.036], [-3.044, 3.047, 6.857], [3.043, 3.043, 6.857], [0.003, 3.052, 6.866], [-0.006, 8.839, 6.887], [3.032, 5.654, 6.93], [-3.038, 5.654, 6.955], [-0.004, 11.448, 6.965], [0.006, 5.664, 7.0], [-1.515, 4.457, 7.031], [-4.559, 4.44, 7.03], [4.546, 4.44, 7.041], [1.524, 4.449, 7.043], [3.014, 7.256, 7.814], [0.002, 1.45, 7.821], [-3.02, 7.262, 7.832], [-0.001, 7.265, 7.909], [4.541, 7.276, 8.824], [1.529, 1.495, 8.843], [1.544, 7.276, 8.915], [-1.542, 7.287, 8.922], [-1.517, 4.346, 8.965], [1.518, 10.114, 8.962], [-1.565, 10.127, 8.984], [1.56, 4.338, 8.989], [-0.018, 10.117, 9.981], [0.016, 4.379, 9.988], [-3.039, 4.35, 9.986], [3.037, 4.346, 10.087], [-1.487, 1.448, 10.73], [-0.007, 0.156, 10.798], [1.476, 1.441, 10.76], [-0.017, 2.744, 10.859], [1.516, 7.276, 10.877], [-1.506, 7.237, 10.885], [0.06, 5.969, 10.903], [-3.097, 5.964, 10.901], [3.102, 8.552, 10.921], [-0.05, 8.545, 10.929], [3.111, 5.942, 11.076], [-3.113, 8.574, 11.11], [-2.256, 6.094, 13.17], [2.314, 8.42, 13.166], [0.047, 1.442, 13.218], [2.525, 2.63, 13.293], [3.632, 6.101, 13.309], [-1.249, 3.749, 13.424], [0.03, 7.249, 13.386], [-4.775, 4.959, 13.415], [3.076, 4.36, 15.098], [0.674, 3.247, 15.142], [5.48, 5.482, 15.177], [-1.783, 7.877, 15.193], [1.843, 6.644, 15.201], [-3.018, 4.353, 15.327], [-0.586, 5.528, 15.292], [0.633, 8.992, 15.272], [-1.792, 2.011, 15.311], [-4.215, 6.713, 15.306], [-4.845, 4.937, 17.288], [0.026, 7.264, 17.294], [-1.184, 3.768, 17.295], [3.66, 6.086, 17.278], [2.465, 2.635, 17.268], [-2.415, 6.111, 17.317], [2.464, 8.39, 17.327], [1.224, 4.929, 17.234], [0.032, 1.461, 17.303], [-1.189, 9.604, 17.225], [-4.23, 6.678, 19.32], [0.626, 9.01, 19.305], [-0.576, 5.52, 19.32], [-1.798, 2.034, 19.365], [3.051, 4.362, 19.267], [-3.015, 4.348, 19.33], [1.844, 6.678, 19.34], [0.625, 3.19, 19.324], [5.486, 5.527, 19.318], [-1.79, 7.861, 19.284], [-4.838, 4.943, 21.34], [0.041, 7.27, 21.354], [-1.221, 3.738, 21.396], [3.668, 6.131, 21.391], [2.444, 2.62, 21.322], [-2.386, 6.096, 21.313], [2.464, 8.433, 21.384], [1.244, 4.92, 21.337], [-0.002, 1.469, 21.403], [-1.216, 9.6, 21.316]]}}], "notes_on_the_results": {"notes": ["the search could add or remove atoms at the chemical potentials given, as if from a reservoir, and the interface energy includes what that gained; had the two crystals been their only source, with pure elements left over, the same cells would give 2.13 J/m², or less if those elements reacted in turn", "the valence edge is the highest level on the k-mesh, without spin–orbit coupling, so the gap and the hole barrier may be a little over this method's converged values"]}, "run_times": ["structure search with the learned potential PET-MAD, 3 runs (167 to 227 atoms): 674 to 1,521 s each on 16 vCPUs (AMD EPYC).", "r²SCAN relaxation, 3 runs (167 to 227 atoms): 550 to 779 s each on 16 vCPUs (Intel Xeon).", "r²SCAN single point (226 atoms): 548 s on 60 vCPUs (Intel Xeon).", "r²SCAN single point (167 atoms): 521 s on 16 vCPUs (Intel Xeon).", "r²SCAN single point (227 atoms): 507 s on 60 vCPUs (Intel Xeon)."]}